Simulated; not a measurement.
{"step": "SiF2I2* → SiFI2* + F*", "face": "hexagonal MoSi₂(10-11)", "about": "Part of a network of reactions for the thermal atomic layer deposition of MoSi2 on itself. The slab was cut from the crystal at rev-vdW-DF2's lattice (a = 4.612, c = 6.600 Å), and is 6.8 Å thick, with its lowest 45% of atoms held and Si outermost. In rev-vdW-DF2 it had the lowest surface energy, by only 0.7%, of 24 endings of 6 low-index faces that aren't polar, each in its smallest cell, at chemical potentials midway between those of the film's equilibria with its two neighbouring solids. In rev-vdW-DF2's tests of this slab with Cl, CO and an adatom, a finer k-mesh than the energies' moved an energy of adsorption by up to 0.02 eV (1.5%), a wider cell (where the site was the same) by 0.02 eV (1.3%), and more held layers by 0.03 eV (2.0%), where the percentages are of those energies' mean size. The solid MoSi2 of a cycle's reactions is the usual form, against which this one's static energy is +0.028 eV an atom in rev-vdW-DF2. The film is taken to be this form of the crystal, though it may grow in another, or be amorphous.", "method": "Plane-wave PAW DFT in our DFT code. rev-vdW-DF2 made the structures and vibrations, from starts that learned potentials proposed, and r²SCAN+rVV10, optB88-vdW and RPBE are single points on those structures. optB88-vdW is close kin to rev-vdW-DF2, so their agreement shows little, and RPBE has no dispersion, so it binds large fragments too weakly. A star marks what is adsorbed. Each fragment is alone in its cell on a clean face, where a film that grows is crowded and rough. Energies are electronic, with no zero-point energy unless they say so. The slab is Mo18Si42, with its lowest 27 atoms held, in a cell of 1.07 nm² by 25 Å, with a dipole correction. Its k-mesh is 2×2 shifted for structures and 3×3 for energies, which are extrapolated from a Gaussian smearing of 0.2 eV. Each energy had a search for lower electronic states. rev-vdW-DF2's also tested for a magnet, and the other methods have spin only where it found one. Wavenumbers are with the slab held still, so by the reduced mass the stretch of a bond to one of its atoms is too low, by up to about half where that atom is much the lighter. Reactants and products are each at their lowest found, and apart, from runs that aren't among those timed here. For a metal complex that any cycle doses, a whole silane, H2, O2, O3 and N2O, that is only among the forms in which it lands from the gas. Free molecules and solids were relaxed in rev-vdW-DF2 too, in cells and meshes of their own, and each method has one cutoff for them and the slab. Atoms count as bonded within 1.22 times the sum of their covalent radii plus 0.1 Å, and hollows of different stacking aren't told apart.", "search": "The learned potential PET-MAD began 18 scans and 40 guesses with the bonds half made, and refined the lowest, which it also tried at 24 other places. Another learned potential climbed from 32 copies of the lowest tops. DFT tried 2 of the lowest paths, and a lower one may exist. Moves between sites and conformers are taken to be faster than the step. One calculator jumped between all these structures, which is the likely cause of any warning on its trajectory's energy.", "known_errors": ["Against 15 barriers of small molecules on Ru, Rh, Ir and NiAl, derived from measurements (three are those of functionals that match molecular beams, one of them RPBE), the mean absolute error was 0.41 eV (46% of the mean size) in rev-vdW-DF2, 0.50 (55%) in r²SCAN+rVV10, 0.35 (39%) in optB88-vdW and 0.16 (18%) in RPBE. On average rev-vdW-DF2 put the 7 from the gas 0.56 eV (77%) too low, the 5 splittings on the surface 0.29 eV (31%) too low and the 3 recombinations 0.28 eV (22%) too high. In rev-vdW-DF2, 29 differences between them of over 0.2 eV (0.87 on average) were 58% off, and 86% had the right sign. So rev-vdW-DF2 missed our pass mark (0.2 eV and 25%, with differences under 50% off and 85% right in sign). RPBE met it. Trends between faces are barely tested. No measured case had a halogen, a precursor or a large ligand, or was on Mo or a silicide.", "A random 162 steps were searched again on PET-MAD alone, about three times as hard and from another seed. In rev-vdW-DF2 its top was over 0.1 eV lower (about 14% of a typical barrier) in 24, and that much higher in 11. Only 10 of the lower ones were converged saddles that lead to the products, and those were at most 0.5 eV lower.", "As a test of the program alone, VASP made r²SCAN+rVV10 single points on the same structures for 1099 steps of smaller fragments without spin. Its barriers differed from our DFT code's by a mean 0.004 eV (0.6% of their mean size), and by at most 0.03."], "outcome": "The top is a saddle that was converged on DFT's forces, with a negative curvature along its mode. DFT relaxations from its two sides gave the structures before and after it. Those could stop at 0.05 eV/Å, so either may be a shelf and no true minimum.", "top_above_the_reactants_eV": {"rev-vdW-DF2": 0.82, "r²SCAN+rVV10": 0.9, "optB88-vdW": 0.85, "RPBE": 1.06, "range": "0.24 eV, 26% of their mean size (0.08 eV without RPBE)"}, "top_above_the_free_molecule_eV": {"rev-vdW-DF2": 0.27, "r²SCAN+rVV10": 0.33, "optB88-vdW": 0.19, "RPBE": 1.3, "range": "1.11 eV, 212% of their mean size (0.14 eV without RPBE)", "signs": "agree"}, "rates": {"about": "By transition-state theory, at kT/h over the highest in free energy of the top and the two sides, with no tunnelling, diffusion or count of equivalent paths. Where two fragments meet, a constant is per site, and is to be multiplied by both coverages. The adsorbate's atoms vibrate harmonically on a rigid slab, with imaginary modes and those under 50 cm⁻¹ raised to that, which understates the entropy of what is loosely bound.", "°C": [200, 300, 400], "forward": {"rev-vdW-DF2_zero_point_change_to_the_top_eV": -0.04, "rev-vdW-DF2_prefactor_over_the_top_at_300_°C_per_s": "1.9e+12", "log10_rate_constant_per_s": {"rev-vdW-DF2": [3.9, 5.4, 6.4], "r²SCAN+rVV10": [3.1, 4.7, 5.9], "optB88-vdW": [3.5, 5.1, 6.2], "RPBE": [1.3, 3.3, 4.6], "range": [2.6, 2.1, 1.8], "range_without_RPBE": [0.8, 0.7, 0.5]}}, "backward": {"rev-vdW-DF2_zero_point_change_to_the_top_eV": 0.0, "rev-vdW-DF2_prefactor_over_the_top_at_300_°C_per_s": "1.9e+12", "log10_rate_constant_per_s": {"rev-vdW-DF2": [-3.6, -0.8, 1.1], "r²SCAN+rVV10": [-4.4, -1.5, 0.6], "optB88-vdW": [-3.0, -0.3, 1.6], "RPBE": [-1.9, 0.6, 2.3], "range": [2.5, 2.1, 1.7], "range_without_RPBE": [1.4, 1.2, 1.0]}}, "from_the_gas": {"about": "Of an ideal gas that is trapped at every collision, and then either leaves or takes this step, on 15 sites a nm².", "collisions_per_site_and_s_at_10_Pa": [4500.0, 4100.0, 3800.0], "log10_chance_per_collision": {"rev-vdW-DF2": [-7.9, -7.3, -6.7], "r²SCAN+rVV10": [-8.6, -7.8, -7.2], "optB88-vdW": [-7.1, -6.6, -6.2], "RPBE": [-19.0, -16.4, -14.5], "range": [11.9, 9.8, 8.3], "range_without_RPBE": [1.5, 1.2, 1.0]}}}, "in_rev-vdW-DF2": {"apart": {"SiF2I2*": "no bond to the slab", "F*": "F to 1 Si", "SiFI2*": "Si to 1 Mo and 1 Si; I to 1 Si"}, "along_the_path": {"before": {"eV_against_the_top_on_the_structures_mesh": -0.82, "parting_Si2–F3_Å": 1.59, "bonded": "no bond to the slab"}, "top": {"eV_against_the_top_on_the_structures_mesh": 0.0, "parting_Si2–F3_Å": 1.81, "bonded": "Si to 1 Si; F to 1 Si"}, "after": {"eV_against_the_top_on_the_structures_mesh": -0.99, "parting_Si2–F3_Å": 3.35, "bonded": "Si to 1 Si; F to 1 Si"}}, "at_the_top": {"bonds_to_the_slab_Å": {"Si2–Si(s)": [2.59], "F3–Si(s)": [1.94]}, "own_bonds_Å": {"F1–Si2": 1.62, "Si2–F3": 1.81, "Si2–I4": 2.49, "Si2–I5": 2.52}, "bader_charge_e": -0.49, "bader_charges_e": {"F1": -0.85, "Si2": 2.05, "F3": -0.9, "I4": -0.4, "I5": -0.39}, "work_function_eV": {"clean": 5.07, "with_it": 5.58}, "largest_move_of_a_slab_atom_Å": 0.09, "wavenumbers_cm-1": "65i 11 24 27 44 53 84 122 191 214 235 370 388 437 793", "structure_Å": "F1 0.00 0.00 3.65; Si2 0.45 -0.88 2.37; F3 -0.08 0.52 1.36; I4 2.85 -1.05 3.04; I5 -1.17 -2.75 2.86; Si(s) 0.78 -1.90 0.01; Si(s) -0.35 0.49 -0.56"}}, "notes": ["SiF2I2* is taken as it lands from the gas, with no full bond from its Si to the slab. A form with one may be much lower, and may be the one in which it lands on another face.", "In RPBE the reactant lies above the free molecule at this structure, so that method's rates here mean little."], "run_times": ["a search for a fragment's poses with the learned potential PET-MAD (65 atoms): 568 s on 16 vCPUs (AMD EPYC).", "a search for a step's saddles with the learned potential PET-MAD (65 atoms): 1,186 s on 16 vCPUs (AMD EPYC).", "rev-vdW-DF2 search for a saddle and its ends in our DFT code, with the learned potential PET-MAD choosing the steps, 2 runs (65 atoms): 615 to 675 s each on 16 vCPUs (Intel Xeon).", "rev-vdW-DF2 relaxation of a slab in our DFT code (60 atoms): 35 s on 16 vCPUs (Intel Xeon).", "rev-vdW-DF2 single point on a slab in our DFT code, with a search for lower electronic states, 3 runs (60 to 65 atoms): 21 to 387 s each on 16 vCPUs (AMD EPYC, Intel Xeon).", "r²SCAN+rVV10 single point on a slab in our DFT code, with a search for lower electronic states, 2 runs (60 to 65 atoms): 94 to 99 s each on 16 vCPUs (AMD EPYC, Intel Xeon).", "optB88-vdW single point on a slab in our DFT code, with a search for lower electronic states, 2 runs (60 to 65 atoms): 38 to 97 s each on 16 vCPUs (Intel Xeon).", "RPBE single point on a slab in our DFT code, with a search for lower electronic states, 2 runs (60 to 65 atoms): 22 to 33 s each on 16 vCPUs (AMD EPYC, Intel Xeon).", "searches for saddles and their ends with a learned potential, and not DFT (65 atoms): 29 s on one shared H100.", "rev-vdW-DF2 force constants of an adsorbate by finite differences in our DFT code (65 atoms): 404 s on 16 vCPUs (AMD EPYC)."]}